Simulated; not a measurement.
{"formula": "Sr2Zn3O5", "space_group": "Immm", "property": "refractive index and optical absorption", "method": {"name": "r²SCAN by independent particles, moved to HSE06's gap, without excitons, local fields, phonons or spin–orbit coupling", "program": "dft", "known_error": "In our tests on 54 crystals with direct gaps over 1.2 eV, it missed the refractive index measured below the gap by 3% on average, while Abbe numbers were about a quarter too high, and absorption near the edge was often only half the measured."}, "notes": ["The onsets share the error of HSE06's gap. In our tests on 31 oxides and halides of Zn, Cd, Ga, In, Ge, Sn or Sb, HSE06's gap was nearly always narrower than the measured one, by 0.55 eV on average.", "Coordinates of k are in the reciprocal axes of the conventional cell.", "The remaining notes are on the crystal's structure and ground state.", "The gap of an oxide of Zn, Cd, In or tetravalent Sn in r²SCAN is often half the real one."], "values": {"refractive_index_at_long_wavelengths": 1.99, "electronic_permittivity": 3.95, "refractive_index_at_589_nm": 2.05, "refractive_index_at_589_nm_by_polarisation": {"along a": 2.0, "along b": 2.06, "along c": 2.09}, "birefringence_at_long_wavelengths": 0.074, "birefringence_at_589_nm": 0.089, "abbe_number": null, "onset_of_direct_absorption_at_1_per_μm_eV": 3.21, "onset_above_band_gap_eV": 1.2, "onset_of_direct_absorption_at_10_per_μm_eV": 4.03, "direct_absorption_at_589_nm_per_μm": 0, "efficiency_of_an_ideal_solar_cell_0.5_μm_thick_by_direct_absorption_percent": 2.3}, "structure": {"cell": {"a": 3.361, "b": 4.2, "c": 18.297}, "sites": [["Sr", "4i", 0, 0, 0.3932], ["Zn", "2a", 0, 0, 0], ["Zn", "4i", 0, 0, 0.2146], ["O", "2d", 0.5, 0, 0.5], ["O", "4i", 0, 0, 0.1061], ["O", "4j", 0.5, 0, 0.2777]], "relaxed_in": "r²SCAN", "starting_structure": "a calculated one from the Open Quantum Materials Database"}, "ground_state": {"method": "r²SCAN", "program": "dft", "energy_above_hull_meV_per_atom": 82, "magnetic_order": "none"}, "notes_on_the_results": {"notes": ["Every transition is moved up by 0.99 eV, which makes the least direct gap 2.61 eV, as in HSE06. The band gap in HSE06 is 2.01 eV, and without phonons nothing is absorbed between the two.", "The transition across r²SCAN's least direct gap, at the zone-boundary point k = (0.5, 0.5, 0), is weak: its Kane energy 2|p|²/m is 0.03 eV, as a mean over polarisations (0.02 along a, 0.08 along b and 0.00 along c). No transition at that point up to 3.0 eV higher has a mean Kane energy of 1 eV.", "Direct absorption that is under 1 per μm, but can still matter in a thick piece, begins at the least direct gap of 2.61 eV.", "Some polarisation reaches 1 per μm at 3.16 eV, and at 3.31 eV all of them do, a spread of 0.14 eV. By axis, it is first reached at 3.16 eV along a, 3.31 eV along b and 3.26 eV along c.", "Up to 10 eV, the mean ε₂, smoothed, has peaks of 2.5 at 6.5 eV and 3.9 at 8.8 eV.", "The mean index rises by 0.0573 from 656 to 486 nm, for an Abbe number of 18.3, which doesn't count, since the crystal absorbs at or near those wavelengths.", "Sunlight (AM1.5G) offers 14.4 mA/cm² above the band gap of 2.01 eV, of which a film 500 nm thick on a mirror, with no reflection at its front, absorbs 1.5 by direct transitions. With only the radiative loss of a perfect absorber with that gap, a film's efficiency would be 2.3%. With so indirect a gap a real film also absorbs with a phonon's help, as silicon does, and could be far more efficient."]}, "run_times": {"this_property": ["HSE06 single point with band energies (10 atoms, 144 k-points, bands at 2 k-points): 14 s on 16 vCPUs (AMD EPYC).", "r²SCAN single point with independent-particle optics, 2 runs (10 atoms, 336 k-points): 29 s (1 k-point for the optics, 25 empty bands) and 3.1 min (40 empty bands) on 4 vCPUs.", "Together these used 18 vCPU-minutes."]}}